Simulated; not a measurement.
{"formula": "Mg4Ag15Ga", "space_group": "P4/mmm", "property": "plasma frequency and Fermi velocity", "method": {"name": "r²SCAN", "program": "The DFT code and BoltzTraP2 26.3.1", "known_error": "In our tests on 28 metals, its plasma frequencies missed the measured ones by 13% in the median and were mostly too high, most of all in the magnets Fe and FeSn, at 1.7 and 2.6 times the measured."}, "notes": ["BoltzTraP2 interpolated the bands from 7293 irreducible k-points. The sums over the Fermi surface are at 300 K, without spin–orbit coupling. The plasma frequency is Drude's, unscreened. All electrons are taken to have one mean free path λ, which isn't calculated. Correlations that make electrons heavier are left out."], "values": {"plasma_frequency_eV": 7.62, "rms_fermi_velocity_1e5_m_per_s": 11.7, "resistivity_times_mean_free_path_1e-16_ohm_m2": 10.3, "lowest_plasma_frequency_eV": 7.48, "highest_plasma_frequency_eV": 7.68, "resistivity_times_mean_free_path_along_best_axis_1e-16_ohm_m2": 10.1, "resistivity_times_mean_free_path_along_worst_axis_1e-16_ohm_m2": 10.7}, "structure": {"cell": {"a": 4.108, "c": 20.568}, "sites": [["Mg", "2g", 0, 0, 0.1985], ["Mg", "2g", 0, 0, 0.3994], ["Ag", "1c", 0.5, 0.5, 0], ["Ag", "2e", 0, 0.5, 0.5], ["Ag", "2h", 0.5, 0.5, 0.1981], ["Ag", "2h", 0.5, 0.5, 0.3994], ["Ag", "4i", 0, 0.5, 0.0979], ["Ag", "4i", 0, 0.5, 0.2989], ["Ga", "1a", 0, 0, 0]], "relaxed_in": "r²SCAN", "starting_structure": "a calculated one from the Alexandria database"}, "ground_state": {"method": "r²SCAN", "program": "dft", "energy_above_hull_meV_per_atom": 10, "magnetic_order": "none"}, "notes_on_the_results": {"notes": ["The plasma frequency is 7.68 eV in the ab plane and 7.48 along c, with a root mean square of 7.62. On their own k-mesh, these sums have 0.28 states per eV and atom at the Fermi level.", "The resistivity times λ is 10.1 × 10⁻¹⁶ Ω m² in the ab plane and 10.7 along c, with a harmonic mean of 10.3."]}, "run_times": {"this_property": ["r²SCAN single point with band energies, 35 runs (20 atoms, 128 k-points): from 12 s (bands at 40 k-points) to 2.0 min (bands at 320 k-points) on 16 vCPUs, summing to 41 min.", "BoltzTraP2, band interpolation and Boltzmann transport, 6 runs (20 atoms, 12 bands): from 11 s (40 irreducible k-points) to 58 s (2,645 irreducible k-points) on 4 vCPUs (AMD EPYC), summing to 2.4 min.", "BoltzTraP2, band interpolation and Boltzmann transport (20 atoms, 12 bands, 7,293 irreducible k-points): 4.2 min on 32 vCPUs (AMD EPYC).", "Together these used 13 vCPU-hours."]}}